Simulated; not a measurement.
{"formula": "Ca2IrZn3Ge4", "space_group": "P-4m2", "property": "orbital make-up of the electronic states", "method": {"name": "r²SCAN, with Löwdin's projections of the states", "program": "our DFT code", "known_error": "In our tests on 61 crystals, our DFT code and VASP agreed within 0.05 eV on a centre and 1 point on a share nine times in ten, but another choice of orbitals often changes a share by 10 to 60% of itself, and typically moves a centre by 0.1 eV, or by 0.3 for an early metal's d and 0.7 for a metal's p."}, "notes": ["Our DFT code projects the states on free atoms' orbitals, made orthogonal by Löwdin's method, and our own script averages over energy, so counts and shares are approximate.", "A shell's centre is the mean energy of the middle 80% of its filled states, over all its element's atoms, and its marks are the means around their 10% and 90% points. Its count includes its share of the bonds, so a formally empty shell has one too.", "In our tests against measurement (in arXiv:1505.05245 and arXiv:2007.11150), r²SCAN put the d states of Zn and Cd 1.6 to 3.2 eV too high.", "Energies are from the Fermi level, and states are counted down to −12 eV, or −17 for Zn 3d, Ge 4s and Ge 4p. A shell may have gaps between its marks, so its centre is a mean and needn't be a level. Weight in a distant band can pull a mark far out, and the centre too.", "Densities of states are of both spins, and are converged to about 5%, except beside narrow peaks and in dips. Those at the Fermi level are averaged over about 0.1 eV, so beside a steep edge they take in its tail.", "The rest of the states lies in shells that aren't named, such as most elements' outer s, or in no orbital, as between the atoms. Most metals' empty p shells aren't projected on, so their neighbours' counts and shares take in part of that weight.", "The empty d shell of Ca is projected on for the shares, and not for the counts.", "The d shell of Ca is wide enough to take in part of the neighbours' states, so its weight at the Fermi level can be too high.", "These states are calculated without spin–orbit coupling, which would split Ir 5d."], "values": {"filled_shells": {"Ir 5d": {"electrons_per_atom": 8.3, "centre_eV": -2.68, "lower_mark_eV": -4.8, "upper_mark_eV": -0.7}, "Zn 3d": {"electrons_per_atom": 9.9, "centre_eV": -7.94, "lower_mark_eV": -8.3, "upper_mark_eV": -7.5}, "Ge 4s": {"electrons_per_atom": 1.7, "centre_eV": -8.93, "lower_mark_eV": -11.3, "upper_mark_eV": -3.3}, "Ge 4p": {"electrons_per_atom": 3.5, "centre_eV": -3.47, "lower_mark_eV": -7.3, "upper_mark_eV": -0.8}}, "states_at_the_fermi_level_per_eV_per_atom": 0.37, "mean_states_per_eV_per_atom_in_ranges_from_the_fermi_level": {"−1.5 to 0 eV": 0.4, "−0.3 to 0 eV": 0.39, "0 to 0.3 eV": 0.36, "0 to 1.5 eV": 0.26}, "shares_at_the_fermi_level_percent": {"Ge 4p": 39, "Ir 5d": 26, "Ca 3d": 14, "Ge 4s": 6, "Zn 3d": 1, "the rest": 13}, "states_at_the_fermi_level_per_eV_per_atom_of_its_element": {"Ca 3d": 0.27, "Ir 5d": 0.97, "Zn 3d": 0.015, "Ge 4s": 0.055, "Ge 4p": 0.36}}, "structure": {"cell": {"a": 4.188, "c": 10.631}, "sites": [["Ca", "2g", 0, 0.5, 0.243], ["Ir", "1a", 0, 0, 0], ["Zn", "1b", 0.5, 0.5, 0], ["Zn", "2g", 0, 0.5, 0.6387], ["Ge", "1c", 0.5, 0.5, 0.5], ["Ge", "1d", 0, 0, 0.5], ["Ge", "2g", 0, 0.5, 0.8688]], "relaxed_in": "r²SCAN", "starting_structure": "a calculated one from the Alexandria database"}, "ground_state": {"method": "r²SCAN", "program": "our DFT code", "energy_above_hull_meV_per_atom": 95, "magnetic_order": "none"}, "notes_on_the_results": {"notes": ["Within 1.5 eV of the Fermi level the density of states, per eV and atom and averaged over about 0.1 eV, is highest (0.51) at −1.00 eV. Within 1.5 eV of the Fermi level it is lowest (0.15) at +0.85 eV."]}, "run_times": {"this_property": ["Our DFT code, r²SCAN single point with density of states, 2 runs (10 atoms, 324 k-points, 1,792-point k-mesh for the density of states): 32 to 39 s each on 16 vCPUs.", "Of these, the runs added for the analysis of the shells (methods run: r²SCAN) used 10 vCPU-minutes.", "Of these, the runs added for the analysis of the Fermi level (methods run: r²SCAN) used 8.5 vCPU-minutes.", "A calculation may also rest on runs that weren't added for it."]}}